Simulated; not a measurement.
{"formula": "BeCN2", "space_group": "I-42d", "property": "point defect", "of": {"defect": "Li on Be's site"}, "method": {"name": "r²SCAN supercell at one k-point, searched from several starting structures in PBEsol, corrected for its size, and set against HSE06's band edges", "program": "VASP 6.6.1, with our DFT code for the band edges and the permittivity, and pydefect 0.10.1 for the correction", "known_error": "Twenty-four acceptors' levels were 0.26 eV from measured ones on average, and mostly too deep, and localised holes were up to 0.8 eV too deep; formation energies were 0.5 eV off for Schottky and Frenkel pairs, nearly all in halides, and a like calculation of neutral oxygen vacancies was 0.8 eV off."}, "notes": ["Charges from +3 to −1 were calculated, in a supercell of 128 atoms whose images lie 10.9 Å apart. There, at one mean-value k-point, away from Γ, VASP relaxed 17 defect structures with PBEsol, and then, with r²SCAN, the best at each charge that the defect held. A relaxation stops, often at its first step in the second functional, once it is predicted to gain under 4 meV more in the first or 8 meV in the second, and that gain is counted. One that runs out of steps may have up to 50 meV left. The size correction (after Kumagai and Oba) uses a static permittivity of 5.3 to 9.0 by axis.", "The remaining notes are on the crystal's structure and ground state.", "The gap in r²SCAN is typically 20 to 30% too narrow, by our tests."], "caution": "Some of these results are doubtful; see the notes after them.", "values": {"host_band_gap_eV": 5.8, "stable_charges": [0, -1], "further_charges_may_be_stable": true, "transition_levels": [{"charges": "0/-1", "above_valence_band_eV": 1.33, "below_conduction_band_eV": 4.47, "kind": "hole localised at the defect"}], "formation_energy_with_fermi_level_at_valence_band_top_eV": {"+2": 2.03, "+1": 2.82, "0": 1.84, "-1": 3.18}, "formation_energy_with_fermi_level_in_mid_gap_eV": 0.28, "growth_for_these_energies": {"chemical_potentials_from_elements_at_0_K_eV": {"Li": -1.83, "Be": -1.98}, "in_equilibrium_with": ["elemental C", "solid Be₃N₂ from the Materials Project", "solid Li₂CN₂ from the Materials Project"]}, "unpaired_electrons": {"0": 1, "-1": 0}, "capture_of_a_carrier": {"charge_before": 0, "captures": "electron", "zero_phonon_line_eV": 4.47, "relaxation_energy_eV": 0.93, "mean_phonon_energy_meV": 79, "huang_rhys_factor": 11.8, "classical_barrier_to_nonradiative_capture_eV": 3.35, "emission_peak_if_radiative_eV": 3.54, "emission_width_at_300_K_eV": 0.67}}, "structure": {"cell": {"a": 7.723, "c": 5.052}, "sites": [["Be", "8d", 0.0525, 0.25, 0.125], ["C", "8d", 0.5625, 0.25, 0.125], ["N", "16e", 0.0708, 0.6977, 0.3977]], "relaxed_in": "r²SCAN", "starting_structure": "a guess, made by putting other elements into another crystal's structure, and relaxing or resizing it with learned potentials"}, "ground_state": {"method": "r²SCAN", "program": "our DFT code", "energy_above_hull_meV_per_atom": 61, "magnetic_order": "none"}, "notes_on_the_results": {"notes": ["Aligned by the mean electrostatic potential, HSE06's valence-band top lies 0.56 eV below r²SCAN's, and its conduction-band bottom 0.34 eV above r²SCAN's, whose gap is 4.90 eV with the supercell's settings. Unless it is said below, a deep level stays put while those edges move, so its depth changes by that edge's shift.", "At the level (0/−1) the hole is localised on and around one N (one with 2 Be and 1 C neighbours). Its energy is taken from the orbital that it empties, in the distorted cell with that orbital filled, since r²SCAN would spread it out, and moves with the valence-band top from r²SCAN to HSE06. It isn't known whether the defect can turn positive, since no starting structure put a second hole into the first one's distortion.", "At a charge of −1, it has 4 N at 1.97 to 2.07 Å, where Be had 4 N at 1.72 to 1.78 Å. At a charge of 0 the defect has the localised hole. 46% of its orbital is on one N, with 38% on another N nearby. The first N's bond to C, of 1.24 Å, hardly changes, and its 2 bonds to Be, of 1.69 to 1.74 Å, lengthen by between 0.09 and 0.17 Å. Farther out, one Li at 3.37 Å moves most, by 0.55 Å.", "By these energies the crystal can't form from N₂ at 1000 K and 1 bar (−1.03 eV for N), so the growth that needs the least of that gas is taken, whether or not it is the best.", "At a charge of 0 the defect can capture an electron from the conduction-band bottom, which frees 4.47 eV. The atoms then move, by 1.8 amu^½ Å in mass-weighted distance, and give 0.93 eV to phonons, so the emission peaks at 3.54 eV. Of that relaxation, 0.24 eV is the correction for the cell's size, mostly for the ions' polarisation beyond it. The motion and its forces are only those within the cell. By the forces that set off that motion, the phonons' mean energy is 79 meV, and so the Huang–Rhys factor is 12. That makes the band 0.64 eV wide at half its height in the cold, and 0.67 eV at 300 K. The two states' parabolas cross 3.3 eV up, which is the classical barrier to capture without light. Any error in HSE06's gap passes into these energies. Stiff modes rule the phonons' mean energy, so the Huang–Rhys factor is a lower bound. The electron is taken from its band's edge, though by this method it first traps itself in this crystal, by 1.07 eV, which would lower the zero-phonon line by as much. In our tests in GaN, this method's emission peaks were 0.15 to 0.9 eV too low.", "By this method a hole also traps itself in the perfect crystal, by 0.51 eV, so no more than the rest of its depth binds it to the defect.", "With the Fermi level less than 2.63 eV below the conduction-band bottom its energy is below zero, so it would form until it had pushed the Fermi level back.", "Only the nearest neighbours are listed, so longer bonds may be left out. HSE06 often makes so wide a gap too narrow, by a few tenths of an eV or, in the widest, by over 2 eV, so levels may lie further from one edge or both than is given, and one just inside the true gap may be missed. The edges' error also passes into the formation energies of charged states, and of those with a shallow or localised carrier.", "The remaining notes are on the crystal's structure and ground state.", "The crystal lies 61 meV per atom above another structure of this formula, one from our own calculations in space group Cmc2_1."]}, "run_times": {"this_property": ["Our DFT code, r²SCAN single point (16 atoms, 81 k-points): 6 s on 4 vCPUs (AMD EPYC).", "Our DFT code, HSE06 single point with band energies (16 atoms, 45 k-points, bands at 3 k-points): 34 s on 16 vCPUs (AMD EPYC).", "Our DFT code, r²SCAN single point with band energies (16 atoms, 6×6×6 k-mesh, bands at 4 k-points): 9 s on 4 vCPUs (AMD EPYC).", "Our DFT code, r²SCAN DFPT Γ-point phonons, permittivity and Born charges with their ground state (16 atoms, 81 k-points, further k-points of its own for the field's response): 21 s on 16 vCPUs (AMD EPYC).", "pydefect, finite-size charge corrections, 24 runs: 2 to 6 s each on 4 vCPUs (AMD EPYC), summing to 72 s.", "Its runs, timed or not, include those on the perfect crystal, and any on an element, but not those behind its hull of competing phases."]}}